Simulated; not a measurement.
{"formula": "Ba4LaMn3O12", "space_group": "R-3m", "property": "relaxed structure and formation energy", "method": {"name": "r²SCAN+U (U = 1.7 eV on Mn)", "program": "dft", "known_error": "On oxides and halides with a U in our tests, it missed measured formation enthalpies by 0.03 eV per atom and volumes by 1% on average. Its competing phases and elements may have used any of our builds. Put on one zero, their energies agreed within 0.13 meV per atom in nine of ten, but about one magnetic run in fifty ended in another state."}, "notes": ["A learned potential took the relaxation's first steps, and DFT finished it. No distortion of lower symmetry was looked for, except any that an order of spins or orbitals brings, so the crystal may be unstable against one.", "The hull is built from a list of measured and predicted phases of these elements, in the same method. Most of those were relaxed by a learned potential and then loosely by DFT, which in a few left the potential's cell as it was.", "The energies of the metals with a U, and of O₂, F₂ and Cl₂, each have a shift that is fitted to measured formation enthalpies.", "The states at the Fermi level are averaged over about 0.1 eV.", "A label such as Ba1 counts that element's sites, in the structure's order.", "The formation energy is relative to bcc Ba, double hcp La, Mn's fitted energy and O₂'s fitted energy.", "Our list of phases has no other structure of this formula, so none was compared.", "r²SCAN+U can choose the wrong magnetic order, or give one to a crystal that really has none."], "caution": "Some of these results are doubtful; see the notes after them.", "values": {"formation_energy_eV_per_atom": -2.658, "energy_above_hull_meV_per_atom": 45, "band_gap_eV": 0.0, "states_at_fermi_level_per_eV_per_atom": 0.5, "unenhanced_sommerfeld_coefficient_mJ_per_K2_per_mol_of_atoms": 1.18, "density_g_per_cm3": 5.95, "volume_Å3_per_atom": 14.58, "magnetic_order": "ferromagnetic", "kind_of_order_is_decided_in_this_method": false, "net_moment_μB_per_formula_unit": 8.24, "dimensions_of_bonding": 3, "is_polar": false, "nearest_neighbours_Å": {"Mn–O": 1.81, "La–O": 2.33, "Ba–O": 2.74}, "neighbours": {"Ba1": "12 O (6 at 2.92, 3 at 2.95 and 3 at 3.01 Å) [BaO₁₂ anticuboctahedron]", "Ba2": "12 O (3 at 2.74, 6 at 2.93 and 3 at 3.62 Å) and 3 Mn at 3.42 Å [BaO₁₂ cuboctahedron]", "La": "6 O at 2.33 Å [LaO₆ octahedron, angles 84 to 96°]", "Mn1 and Mn2": "6 O at 1.81 to 2.01 Å [MnO₆ octahedron, uneven bonds, angles 79 to 97°]", "O1": "2 Mn at 1.90 and 2.01 Å (82° apart) and 4 Ba (1 at 2.74, 2 at 2.92 and 1 at 2.95 Å)", "O2": "1 Mn at 1.81 Å, 1 La at 2.33 Å and 4 Ba (2 at 2.93, 1 at 3.01 and 1 at 3.62 Å)"}, "shortest_distances_of_other_pairs_Å": {"Mn–Mn": 2.57, "Ba–La": 3.8, "Ba–Ba": 3.98}, "lowest_mixture_of_other_formulas": [{"formula": "Ba4Mn3O10", "space_group": "Cmce", "share_of_atoms": 0.85, "formation_energy_eV_per_atom": -2.608, "structure_is_from": "the Materials Project"}, {"formula": "La2O2(O2)", "space_group": "C2/m", "share_of_atoms": 0.15, "formation_energy_eV_per_atom": -3.24, "structure_is_by_analogy": true}], "energy_above_that_mixture_meV_per_atom": 45}, "structure": {"cell": {"a": 5.828, "c": 29.748}, "sites": [["Ba", "6c", 0, 0, 0.131], ["Ba", "6c", 0, 0, 0.2737], ["La", "3a", 0, 0, 0], ["Mn", "3b", 0, 0, 0.5], ["Mn", "6c", 0, 0, 0.4137], ["O", "18h", 0.146, 0.854, 0.4598], ["O", "18h", 0.1553, 0.8447, 0.6166]], "relaxed_in": "r²SCAN+U (U = 1.7 eV on Mn)", "before_relaxation": {"source": "a guess, made by putting other elements into another crystal's structure, and relaxing or resizing it with learned potentials", "space_group": "R-3m", "cell": {"a": 5.838, "c": 29.437}, "sites": [["Ba", "6c", 0, 0, 0.1312], ["Ba", "6c", 0, 0, 0.2751], ["La", "3a", 0, 0, 0], ["Mn", "3b", 0, 0, 0.5], ["Mn", "6c", 0, 0, 0.4136], ["O", "18h", 0.1454, 0.8546, 0.4601], ["O", "18h", 0.1534, 0.8466, 0.6173]]}}, "notes_on_the_results": {"notes": ["Through its 12 O, Ba1 shares faces with 7 Ba, 1 La and 6 Mn, and corners with 9 Ba and 3 Mn. Through its 12 O, Ba2 shares faces with 7 Ba, 3 La and 4 Mn, and corners with 9 Ba and 3 Mn. Through its 6 O, La shares faces with 8 Ba, and corners with 6 Mn. Through its 6 O, Mn1 shares faces with 6 Ba and 2 Mn, and corners with 6 Ba. Through its 6 O, Mn2 shares faces with 7 Ba and 1 Mn, and corners with 3 Ba and 3 La.", "The relaxed crystal is itself among the listed phases, one built by analogy with a form of Ba₄CeMn₃O₁₂.", "The magnetic order is undecided, since the lowest states are too close to rank with confidence.", "Occupations of the d shells' natural orbitals, out of 1 for each spin, with U = 1.7 eV on Mn: Mn1, majority 0.99 × 2, 0.98, 0.49 × 2 and minority 0.34 × 2, 0.15, 0.13 × 2; Mn2, majority 0.99 × 2, 0.93, 0.50 × 2 and minority 0.34 × 2, 0.16, 0.15 × 2.", "The electrons with a U may settle in several states, and this is the lowest that a search found in this cell.", "Its Fermi level lies about 0.2 eV below a gap of about 2.7 eV, with 1 hole between them for every 20 atoms. A functional without exact exchange, or a high symmetry, can spread out a carrier that the real crystal traps.", "The crystal comes out as a metal with its U, which suits insulators: a U favours moments, and an order of charges or orbitals that would open a gap can be missed."]}, "run_times": {"relaxation_and_ground_state": ["The learned potential PET-OMat, first guess at the structure, which DFT may not use (20 atoms): 18 s on 4 vCPUs (AMD EPYC).", "r²SCAN+U single point, 14 runs (20 atoms): from 15 s (108 k-points, light settings) to 85 s (32 k-points, spin-polarised) on 4 vCPUs (AMD EPYC), summing to 8.6 min.", "r²SCAN+U single point, 28 runs (spin-polarised): from 10 s (20 atoms, 108 k-points, light settings) to 3.2 min (40 atoms, 196 k-points) on 16 vCPUs (AMD EPYC), summing to 15 min.", "r²SCAN+U search for the lowest filling of the orbitals, 2 runs (20 atoms, 16 k-points, spin-polarised, light settings): 14 to 39 s each on 4 vCPUs (AMD EPYC).", "r²SCAN+U relaxation, 4 runs (spin-polarised): from 34 s (20 atoms, 196 k-points, 6 steps) to 83 s (40 atoms, 80 k-points, 8 steps) on 16 vCPUs (AMD EPYC), summing to 3.8 min.", "r²SCAN+U single point with band energies, 2 runs (20 atoms, 392 k-points, spin-polarised): 28 s (bands at 3 k-points) and 39 s (bands at 98 k-points) on 16 vCPUs (AMD EPYC).", "Together these used 5.8 vCPU-hours."]}}